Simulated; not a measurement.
{"formula": "Rb3Ba2NpTe6", "space_group": "C2/m", "property": "Mössbauer parameters", "of": {"nucleus": "237Np"}, "method": {"name": "r²SCAN+rVV10", "program": "dft", "known_error": "In our tests its isomer shifts missed 6 measured ones by 6 mm/s on average, of a range of 92."}, "notes": ["The parameters are for atoms at rest. They are calculated with harder PAW data than usual. Velocities are for the γ ray of 59.54 keV. The coupling is eQVzz, for the ground level's tabulated quadrupole moment Q of +3886 mb (Stone, IAEA, INDC(NDS)-0833, 2021).", "The isomer shift is against NpAl₂, from the density at the nucleus by a straight line that is fitted to the measured shifts of 6 sites. So few sites, of which only one is in a metal, make the known error itself unsure. The one of Np(VI) was missed by 16 mm/s when it was left out of the fit. We haven't compared this nucleus's calculated couplings with measured ones.", "Spin–orbit coupling is left out, which can move the gradients at and beside Np and Te. In our tests it moved some heavy elements' by next to nothing, and Bi's in Bi₂Se₃ by over half.", "The gradients are those of the magnetic state, whose order, uneven filling of the orbitals or slight distortion can give a site a gradient or an asymmetry that the structure's symmetry forbids.", "The remaining notes are on the crystal's structure and ground state.", "A partly filled 5f shell has several states in r²SCAN, and a calculation can end in one that is up to 0.1 eV per atom above the lowest, with another gap and another ranking of the magnetic orders.", "The ground state's moments on neptunium are the spins alone, without the orbital moments that spin–orbit coupling brings. The real moments on neptunium, and their order, may be quite different, or they may vanish.", "r²SCAN+rVV10 can choose the wrong magnetic order, or give one to a crystal that really has none."], "caution": "The crystal's structure or ground state is in some doubt; see the notes after the results.", "values": {"sites": {"Np": {"isomer_shift_mm_per_s": 0, "quadrupole_coupling_mm_per_s": null}}}, "structure": {"cell": {"a": 8.364, "b": 14.437, "c": 8.896, "beta": 108.31}, "sites": [["Rb", "2a", 0, 0, 0], ["Rb", "4g", 0, 0.323, 0], ["Ba", "4h", 0, 0.1652, 0.5], ["Np", "2d", 0, 0.5, 0.5], ["Te", "4i", 0.281, 0, 0.7165], ["Te", "8j", 0.2185, 0.3516, 0.7132]], "relaxed_in": "r²SCAN+rVV10", "starting_structure": "a calculated one from the Alexandria database"}, "ground_state": {"method": "r²SCAN+rVV10", "program": "dft", "energy_above_hull_meV_per_atom": 77, "magnetic_order": "antiferromagnetic"}, "notes_on_the_results": {"notes": ["At Np the calculation gives a quadrupole coupling eQVzz of −6.69 mm/s, from Vzz = −3.42 at 49° to its shortest bond (to Te) and η = 0.31, with Vzz in 10²¹ V/m².", "No quadrupole coupling is given as a value, since the f shell may be partly filled, and this calculation can't be relied on for which of its orbitals are filled.", "No hyperfine field is given, since at Np it usually comes mostly from the 5f electrons' orbital moment, which needs spin–orbit coupling.", "The remaining notes are on the crystal's structure and ground state.", "The ground state's band edges weren't searched for again with spin–orbit coupling, so its gap with that may be too wide.", "In r²SCAN+rVV10, a gap as narrow as this crystal's is often half the real one, or less."]}, "run_times": {"this_property": ["r²SCAN+rVV10 single point with electric field gradients (24 atoms, 48 k-points, spin-polarised, 800 eV cutoff): 40 min on 32 vCPUs (Intel Xeon)."]}}